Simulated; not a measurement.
{"formula": "BeS", "space_group": "F-43m", "property": "point defect", "of": {"defect": "interstitial S"}, "method": {"name": "r²SCAN supercell at one k-point, searched from several starting structures in PBEsol, corrected for its size, and set against HSE06's band edges", "program": "VASP 6.6.1, with our DFT code for the band edges and the permittivity, and pydefect 0.10.1 for the correction", "known_error": "This sort of defect wasn't checked systematically, but donors' levels deeper than 0.1 eV were 0.4 eV from measured ones on average, and anion vacancies' 0.6 eV; formation energies were 0.5 eV off for Schottky and Frenkel pairs, nearly all in halides, and a like calculation of neutral oxygen vacancies was 0.8 eV off."}, "notes": ["The remaining notes are on the crystal's structure and ground state.", "The gap in r²SCAN is typically 20 to 30% too narrow, by our tests."], "caution": "Some of these results are doubtful; see the notes after them.", "structure": {"cell": {"a": 4.869}, "sites": [["Be", "4a", 0, 0, 0], ["S", "4c", 0.25, 0.25, 0.25]], "relaxed_in": "r²SCAN", "starting_structure": "a measured one from the Crystallography Open Database"}, "values": {"host_band_gap_eV": 4.09, "stable_charges": [2, 1, 0], "transition_levels": [{"charges": "+2/+1", "above_valence_band_eV": 0.38, "below_conduction_band_eV": 3.71}, {"charges": "+1/0", "above_valence_band_eV": 0.88, "below_conduction_band_eV": 3.21}], "formation_energy_with_fermi_level_at_valence_band_top_eV": {"+2": 2.82, "+1": 3.2, "0": 4.07, "-2": 12.83}, "formation_energy_with_fermi_level_in_mid_gap_eV": 4.07, "growth_for_these_energies": {"favours_the_defect": "most", "chemical_potentials_from_elements_at_0_K_eV": {"S": 0.0}, "in_equilibrium_with": ["elemental S"]}, "opposite_growth": {"chemical_potentials_from_elements_at_0_K_eV": {"S": -2.44}, "in_equilibrium_with": ["elemental Be"], "adds_to_formation_energy_eV": 2.44}, "unpaired_electrons": {"+2": 0, "+1": 1, "0": 0}, "capture_of_a_carrier": {"charge_before": 1, "captures": "electron", "zero_phonon_line_eV": 3.22, "relaxation_energy_eV": 0.41, "mean_phonon_energy_meV": 65, "huang_rhys_factor": 6.3, "classical_barrier_to_nonradiative_capture_eV": 4.81, "emission_peak_if_radiative_eV": 2.81, "emission_width_at_300_K_eV": 0.42}}, "ground_state": {"method": "r²SCAN", "program": "our DFT code", "energy_above_hull_meV_per_atom": 0, "magnetic_order": "none"}, "notes_on_the_results": {"notes": ["Charges from +2 to −2 were calculated, in a supercell of 54 atoms whose images lie 10.3 Å apart. There, at one mean-value k-point, away from Γ, VASP relaxed 20 defect structures with PBEsol, and then, with r²SCAN, the best at each charge that the defect held. A relaxation stops, often at its first step in the second functional, once it is predicted to gain under 4 meV more in the first or 8 meV in the second, and that gain is counted. One that runs out of steps may have up to 50 meV left. The size correction (after Kumagai and Oba) uses a static permittivity of 7.1.", "Aligned by the mean electrostatic potential, HSE06's valence-band top lies 0.45 eV below r²SCAN's, and its conduction-band bottom 0.04 eV above r²SCAN's, whose gap is 3.60 eV with the supercell's settings. Unless it is said below, a deep level stays put while those edges move, so its depth changes by that edge's shift.", "No negative state was found to be stable in the gap (though the crossing (0/−2) lies only 0.29 eV inside the conduction band).", "At a charge of 0, it has 3 Be at 1.92 to 2.27 Å and 1 S at 2.03 Å, and one S atom has moved 1.0 Å away from it. At a charge of +1, with one unpaired electron and 68% of the atoms' spin on two S, it has 1 S at 1.96 Å and 2 Be at 1.97 to 2.38 Å, and one S atom has moved 1.0 Å away from it. At a charge of +2, it has 1 Be at 1.94 Å and 2 S at 2.08 Å, and one Be atom has moved 1.1 Å away from it.", "At a charge of −2 it or the atoms near it can rearrange, but the best such structure that was found misses being stable by 0.57 eV where it comes nearest: it has 4 Be at 1.99 Å.", "At a charge of +1 the defect can capture an electron from the conduction-band bottom, which frees 3.22 eV. The atoms then move, by 1.0 amu^½ Å in mass-weighted distance, and give 0.41 eV to phonons, so the emission peaks at 2.81 eV. Of that relaxation, 0.14 eV is the correction for the cell's size, mostly for the ions' polarisation beyond it. The motion and its forces are only those within the cell. By the forces that set off that motion, the phonons' mean energy is 65 meV, and so the Huang–Rhys factor is 6.3. That makes the band 0.38 eV wide at half its height in the cold, and 0.42 eV at 300 K. The two states' parabolas cross 4.8 eV up, which is the classical barrier to capture without light. Any error in HSE06's gap passes into these energies. Stiff modes rule the phonons' mean energy, so the Huang–Rhys factor is a lower bound. In our tests in GaN, this method's emission peaks were 0.15 to 0.9 eV too low.", "With the Fermi level at the valence-band top, the formation energy is 9.57 eV at a charge of −1. By these runs that charge is never stable, and in a larger cell the defect may not keep it.", "The size correction reaches 1.7 eV, so the energy at a charge of +2 is less sure. The level (+2/+1) lies inside r²SCAN's own valence band, and would leave the gap if it moved with that edge to HSE06's. Each charge's spin was chosen in PBEsol, at a k-point that splits degenerate levels, so a higher one may be the true one. Only the nearest neighbours are listed, so longer bonds may be left out. HSE06 often makes so wide a gap too narrow, by a few tenths of an eV or, in the widest, by over 2 eV, so levels may lie further from one edge or both than is given, and one just inside the true gap may be missed. The edges' error also passes into the formation energies of charged states, and of those with a shallow or localised carrier."]}, "run_times": {"this_property": ["Our DFT code, r²SCAN single point (2 atoms, 7×7×7 k-mesh): 1 s on 4 vCPUs (Intel Xeon).", "Our DFT code, HSE06 single point with band energies (2 atoms, 6×6×6 k-mesh, bands at 2 k-points): 3 s on 16 vCPUs (AMD EPYC).", "Our DFT code, r²SCAN single point with band energies (2 atoms, 9×9×9 k-mesh, bands at 4 k-points): 2 s on 4 vCPUs (AMD EPYC).", "Our DFT code, r²SCAN DFPT Γ-point phonons, permittivity and Born charges with their ground state (2 atoms, 7×7×7 k-mesh, 8×8×8 k-mesh for the field's response in a reduced basis): 19 s on 4 vCPUs (AMD EPYC).", "pydefect, finite-size charge corrections, 19 runs: 1 to 3 s each on 4 vCPUs (AMD EPYC), summing to 47 s.", "Its runs, timed or not, include those on the perfect crystal, and any on an element, but not those behind its hull of competing phases."]}}